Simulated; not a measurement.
{"material": "amorphous Si₇₃B₂₇ oxynitride with 48% N", "family": "silicate glasses and oxynitrides", "design": {"base": "Si", "second": "B", "second_percent": 27, "third": null, "third_percent": 0, "fourth": null, "fourth_percent": 0, "nitrogen": 48}, "nominal_atomic_percent": {"B": 10.78, "N": 28.83, "O": 31.23, "Si": 29.15}, "method": "One cell of this glass, which learned potentials quenched from the melt and DFT then relaxed. One cell's values scatter about the glass's. Springs kept the hot anions from pairing. So fast a quench leaves more disorder than a real glass has, and the composition may really crystallise or unmix. VASP then calculated the cells in r²SCAN+rVV10 at one k-point, without spin. A cell counts as relaxed if no force is over 0.15 eV/Å. A learned potential proposes how the ions follow a strain or a field, and directions in which it slides are pinned. That can leave one cell's modulus a fifth too high. The moduli are Voigt's averages, an upper bound. Neighbours are counted within 1.32 times the cation's usual distance to its three nearest anions, and their means are over the cations. The mean bond length averages each kind of bond's median. The formation energy is from the elements' crystals and molecules, whose runs had their own cutoff and k-meshes, with no correction. The electrons' responses are plain r²SCAN's. The spectrum is of independent electrons on a finer mesh, with the empty bands raised by HSE06's shift. Tauc's line is fitted where α is 30,000 to 200,000 per cm, and no gap is given where it ends well below the cells' lowest transitions. The index is at 633 nm, from ε∞ in a finite field, with that spectrum's dispersion.", "check_against_measurements": {"summary": "Against measurements on dense films and bulk glasses of oxides and oxynitrides, this method's mean error, and its root-mean-square error in a change, were: density 1% low and 5% (45 cases); Young's modulus 18% low and 21% (29 cases); index 1% high and 3% (34 cases); dielectric constant κ 3% low and 37% (76 cases); Tauc gap 13% low and 23% (31 cases, and 1 with no value). Over amorphous materials of all sorts, they were 1% high and 2% for 50 bond lengths, and 1% high and 13% for 53 coordination numbers. No formation energy or thermal conductivity was compared.", "properties": {"density": {"bar": "met", "least_change_taken_as_resolved": "12%"}, "Young's modulus": {"bar": "missed, with an error in a change of 21% (23% among films), against a bar of 11% and 64% for predicting no change", "least_change_taken_as_resolved": "26%"}, "refractive index": {"bar": "missed, with an error in a change of 4.1% among films, against a bar of 3.5% and 19% for predicting no change", "least_change_taken_as_resolved": "7%"}, "dielectric constant κ": {"bar": "missed, with an error in a change of 37% (45% among films), against a bar of 15% and 90% for predicting no change", "least_change_taken_as_resolved": "45%"}, "Tauc gap": {"bar": "missed, with an error in a change of 23%, against a bar of 9% and 39% for predicting no change", "least_change_taken_as_resolved": "26%"}, "mean bond length": {"bar": "missed, with an error in a change of 2.7% among films, against a bar of 2% and 22% for predicting no change", "least_change_taken_as_resolved": "4%"}, "mean coordination number": {"bar": "missed, with an error in a change of 13% (15% among films), against a bar of 10% and 69% for predicting no change", "least_change_taken_as_resolved": "17%"}}}, "caution": "Some of these results are doubtful; see the notes after them.", "atoms_in_the_cell": {"B": 11, "N": 29, "O": 31, "Si": 29}, "density_g_per_cm3": 2.206, "youngs_modulus_gpa": 85.987, "mean_coordination": 3.625, "mean_bond_length_angstrom": 1.624, "formation_energy_ev_per_atom": -1.871, "static_dielectric_constant": 4.557, "refractive_index": 1.639, "tauc_gap_ev": 5.946, "bulk_modulus_gpa": 58.487, "shear_modulus_gpa": 34.259, "electronic_dielectric_constant": 2.634, "hse06_gap_between_levels_at_gamma_ev": 4.461, "failures": [], "structure_from_the_learned_potential": {"cubic_cell_side_angstrom": 11.151, "positions_angstrom": {"B": [[0.525, 9.48, 10.001], [7.011, 5.075, 4.634], [2.399, 6.06, 1.551], [4.964, 1.651, 7.779], [5.41, 2.483, 10.114], [7.124, 10.201, 1.987], [9.303, 5.286, 5.734], [9.566, 3.355, 7.277], [0.795, 9.189, 5.943], [4.758, 9.019, 4.477], [7.691, 2.739, 11.031]], "N": [[10.645, 0.985, 9.048], [8.409, 6.461, 1.965], [6.315, 2.516, 0.076], [4.054, 2.824, 10.357], [1.554, 8.545, 9.471], [4.898, 10.236, 4.861], [2.966, 7.95, 7.073], [5.905, 2.058, 8.806], [7.946, 8.034, 10.864], [10.66, 2.145, 0.075], [10.237, 9.502, 9.616], [1.017, 5.545, 1.665], [4.552, 7.686, 4.302], [9.469, 3.905, 5.935], [8.378, 2.703, 9.834], [6.801, 3.694, 5.136], [3.907, 3.497, 4.131], [5.898, 5.337, 3.727], [8.441, 2.35, 7.261], [3.399, 5.914, 2.613], [0.961, 10.524, 10.971], [2.37, 6.669, 0.193], [1.387, 9.914, 5.077], [0.263, 8.365, 6.913], [1.547, 3.994, 3.822], [8.236, 5.796, 4.827], [6.786, 0.262, 1.762], [1.886, 1.832, 10.213], [10.467, 3.681, 8.36]], "O": [[8.241, 2.663, 1.215], [1.051, 6.154, 8.096], [5.079, 9.726, 7.638], [1.598, 10.453, 2.44], [5.97, 2.594, 2.809], [3.108, 5.768, 5.428], [3.619, 1.858, 7.875], [9.67, 10.589, 7.071], [4.2, 7.972, 9.519], [9.378, 7.287, 8.579], [10.101, 6.121, 6.416], [9.184, 10.346, 4.449], [5.45, 1.02, 6.678], [0.486, 4.879, 10.273], [3.363, 0.489, 0.835], [8.816, 8.346, 6.121], [2.524, 1.169, 3.951], [0.068, 0.859, 4.208], [10.422, 3.44, 2.456], [9.652, 0.852, 2.286], [7.455, 9.0, 2.237], [10.521, 5.715, 3.696], [5.792, 7.223, 1.664], [8.052, 0.192, 8.933], [2.084, 3.854, 8.392], [8.602, 1.703, 4.518], [3.142, 9.133, 0.568], [2.659, 2.736, 1.734], [5.208, 7.149, 6.936], [10.648, 7.21, 10.952], [7.202, 10.403, 6.21]], "Si": [[9.009, 6.172, 3.378], [0.298, 4.635, 2.882], [8.178, 2.812, 5.616], [0.493, 0.923, 10.436], [0.715, 4.685, 8.683], [5.607, 10.592, 6.326], [4.445, 8.262, 7.939], [0.681, 6.159, 0.1], [5.006, 6.591, 2.929], [3.917, 7.085, 5.882], [9.662, 0.641, 3.904], [9.864, 2.26, 1.524], [2.869, 2.631, 9.089], [6.647, 1.847, 1.601], [9.869, 7.566, 7.073], [2.615, 2.661, 3.38], [7.439, 7.598, 1.217], [2.273, 10.428, 0.964], [8.694, 9.944, 5.953], [1.497, 7.72, 7.922], [7.597, 1.745, 8.611], [2.895, 8.061, 10.524], [10.058, 2.53, 9.625], [9.396, 7.984, 10.103], [2.967, 4.944, 4.038], [1.422, 11.112, 3.939], [9.613, 10.824, 8.695], [3.031, 2.001, 0.338], [5.549, 3.644, 3.943]]}}, "structure_relaxed_by_dft": {"cubic_cell_side_angstrom": 11.138, "positions_angstrom": {"B": [[0.521, 9.477, 9.99], [7.003, 5.081, 4.631], [2.408, 6.036, 1.532], [4.962, 1.661, 7.775], [5.399, 2.463, 10.117], [7.161, 10.16, 2.02], [9.318, 5.258, 5.699], [9.563, 3.342, 7.244], [0.798, 9.166, 5.915], [4.713, 9.05, 4.447], [7.676, 2.693, 11.026]], "N": [[10.612, 1.001, 9.045], [8.403, 6.41, 1.928], [6.308, 2.425, 0.088], [4.051, 2.836, 10.357], [1.558, 8.547, 9.459], [4.785, 10.256, 4.882], [2.967, 7.96, 7.058], [5.892, 2.074, 8.8], [7.93, 8.0, 10.828], [10.64, 2.167, 0.086], [10.222, 9.496, 9.601], [1.025, 5.52, 1.649], [4.541, 7.707, 4.279], [9.476, 3.877, 5.893], [8.357, 2.717, 9.828], [6.788, 3.698, 5.139], [3.902, 3.49, 4.132], [5.876, 5.348, 3.738], [8.42, 2.35, 7.251], [3.403, 5.905, 2.602], [0.959, 10.523, 10.954], [2.378, 6.642, 0.17], [1.425, 9.847, 5.033], [0.26, 8.358, 6.898], [1.543, 4.0, 3.83], [8.242, 5.776, 4.803], [6.795, 0.236, 1.855], [1.877, 1.838, 10.216], [10.454, 3.685, 8.331]], "O": [[8.228, 2.643, 1.234], [1.066, 6.158, 8.083], [5.062, 9.75, 7.633], [1.593, 10.493, 2.426], [5.968, 2.609, 2.811], [3.138, 5.768, 5.421], [3.61, 1.835, 7.883], [9.624, 10.581, 7.055], [4.205, 7.971, 9.505], [9.391, 7.262, 8.566], [10.102, 6.099, 6.396], [9.173, 10.309, 4.432], [5.474, 1.043, 6.672], [0.464, 4.872, 10.248], [3.385, 0.487, 0.808], [8.797, 8.318, 6.118], [2.51, 1.172, 4.001], [0.064, 0.843, 4.25], [10.378, 3.461, 2.485], [9.676, 0.848, 2.289], [7.508, 8.952, 2.241], [10.528, 5.756, 3.678], [5.796, 7.216, 1.65], [8.028, 0.192, 8.932], [2.084, 3.854, 8.383], [8.573, 1.683, 4.503], [3.12, 9.108, 0.584], [2.616, 2.7, 1.758], [5.214, 7.17, 6.917], [10.654, 7.221, 10.941], [7.161, 10.362, 6.139]], "Si": [[9.0, 6.165, 3.355], [0.299, 4.642, 2.884], [8.162, 2.801, 5.605], [0.476, 0.933, 10.428], [0.708, 4.687, 8.655], [5.577, 10.601, 6.304], [4.445, 8.277, 7.925], [0.683, 6.143, 0.094], [4.999, 6.599, 2.922], [3.921, 7.107, 5.857], [9.65, 0.626, 3.907], [9.857, 2.269, 1.54], [2.859, 2.63, 9.088], [6.64, 1.816, 1.635], [9.865, 7.542, 7.056], [2.604, 2.654, 3.41], [7.439, 7.567, 1.204], [2.275, 10.429, 0.954], [8.663, 9.915, 5.934], [1.499, 7.726, 7.91], [7.58, 1.747, 8.606], [2.893, 8.049, 10.506], [10.036, 2.559, 9.618], [9.394, 7.972, 10.083], [2.974, 4.942, 4.033], [1.421, 11.094, 3.95], [9.594, 10.821, 8.683], [3.029, 2.008, 0.348], [5.542, 3.652, 3.952]]}}, "notes_on_the_results": {"known_limit": "Over the 6 cells of amorphous Si₇₃B₂₇ oxynitride with 48% N, 10 of the 64 B atoms have only two neighbours. The learned potential's fast quench often leaves such atoms, so boron's coordination here, and the properties that depend on it, needn't be a real glass's."}, "run_times": ["melt and quench on the learned potential PET-MAD-S 1.6 (with VASP's single points, to correct its pressure), 6 runs (98 to 100 atoms): 2,905 to 8,214 s each on 4 vCPUs (AMD EPYC, Intel Xeon).", "r²SCAN+rVV10 relaxation in VASP, 6 runs (98 to 100 atoms): 176 to 677 s each on 16 vCPUs (AMD EPYC, Intel Xeon).", "r²SCAN response to a field in VASP, 4 runs (98 to 100 atoms): 1,082 to 1,292 s each on 16 vCPUs (AMD EPYC).", "r²SCAN+rVV10 force constants in VASP, 4 runs (98 to 100 atoms): 377 to 714 s each on 16 vCPUs (AMD EPYC).", "r²SCAN+rVV10 elastic constants in VASP, 6 runs (98 to 100 atoms): 546 to 1,033 s each on 16 vCPUs (AMD EPYC, Intel Xeon).", "HSE06 levels in VASP, 4 runs (98 to 100 atoms): 126 to 155 s each on 16 vCPUs (AMD EPYC).", "r²SCAN optical spectrum in VASP, 4 runs (98 to 100 atoms): 353 to 689 s each on 16 vCPUs (AMD EPYC, Intel Xeon).", "r²SCAN response to a field in VASP (again, by damped steps, as the Born charges had missed their sum rule), 2 runs (100 atoms): 1,481 to 1,793 s each on 16 vCPUs (AMD EPYC)."]}